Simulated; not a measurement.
{"series": "Ions by the loss of H from MoCpₙH2, in the gas", "what_changes": "the number of Cp ligands, n", "about": "These values are gathered from the members' own records, and the series may have further members that aren't given here. A pair of members is compared in the methods that have both. The methods disagree on it if two put it in opposite orders, each by more than any stated margin, and it's otherwise too close to tell if one is within that margin. Signs are counted likewise. A percentage is null where the mean size is within the margin. Agreement between methods doesn't show that they're right.", "quantities": [{"quantity": "the threshold at 0 K of dissociative attachment, with the electron on what is lost, in eV", "methods_and_checks": ["A threshold is the least energy that an electron has to bring for the parts at rest, with no barrier or resonance calculated, and a negative one means that the step gives out energy. Single points in PySCF, in a triple-zeta basis with diffuse functions (quadruple zeta for CCSD(T)), on ωB97X-D3(BJ) structures, with a shared spin–orbit shift and, unless the value is vertical, zero-point energy. A member may never have been made. Each ion has the lowest form that any start reached. Other isomers weren't searched for, and may lie lower. Thresholds of attachment aren't checked against measurements."], "members": [{"member": "e⁻ + MoH2 → MoH + H⁻", "ωB97M-V": 1.68, "PBE0-D3(BJ)": 1.72, "r²SCAN-D4": 1.69, "B2GP-PLYP-D3(BJ)": 1.84, "CCSD(T)": 1.66}, {"member": "e⁻ + MoCpH2 → MoCpH + H⁻", "note": "The quintet of MoCpH lies too close to its triplet to be sure of its spin.", "ωB97M-V": 2.05, "PBE0-D3(BJ)": 2.13, "r²SCAN-D4": 2.15, "B2GP-PLYP-D3(BJ)": 2.14, "CCSD(T)": 2.02}, {"member": "e⁻ + MoCp2H2 → MoCp2H + H⁻", "ωB97M-V": 2.01, "PBE0-D3(BJ)": 2.12, "r²SCAN-D4": 2.09, "B2GP-PLYP-D3(BJ)": 2.38}], "agreement": {"margin": 0.05, "all methods": {"on_each_member's_sign": {"agree": 3, "disagree": 0}, "on_each_pair's_order": {"agree": 2, "disagree": 1}}, "PBE0-D3(BJ) against ωB97M-V": {"on_each_member's_sign": {"agree": 3, "disagree": 0}, "on_each_pair's_order": {"agree": 2, "disagree": 0, "too_close_to_tell": 1}, "mean_difference": 0.0767, "mean_absolute_difference_as_percent_of_the_mean_size": 4.0, "mean_absolute_difference_in_changes_between_members_as_percent_of_their_mean_size": 18.9}, "r²SCAN-D4 against ωB97M-V": {"on_each_member's_sign": {"agree": 3, "disagree": 0}, "on_each_pair's_order": {"agree": 2, "disagree": 0, "too_close_to_tell": 1}, "mean_difference": 0.0633, "mean_absolute_difference_as_percent_of_the_mean_size": 3.3, "mean_absolute_difference_in_changes_between_members_as_percent_of_their_mean_size": 24.3}, "B2GP-PLYP-D3(BJ) against ωB97M-V": {"on_each_member's_sign": {"agree": 3, "disagree": 0}, "on_each_pair's_order": {"agree": 2, "disagree": 0, "too_close_to_tell": 1}, "mean_difference": 0.207, "mean_absolute_difference_as_percent_of_the_mean_size": 10.8, "mean_absolute_difference_in_changes_between_members_as_percent_of_their_mean_size": 75.7}, "CCSD(T) against ωB97M-V": {"on_each_member's_sign": {"agree": 2, "disagree": 0}, "on_each_pair's_order": {"agree": 1, "disagree": 0}, "mean_difference": -0.025, "mean_absolute_difference_as_percent_of_the_mean_size": 1.3, "mean_absolute_difference_in_changes_between_members_as_percent_of_their_mean_size": 2.7}}}, {"quantity": "the threshold at 0 K of dissociative ionisation, in eV", "methods_and_checks": ["A threshold is the least energy that an electron has to bring for the parts at rest, with no barrier or resonance calculated, and a negative one means that the step gives out energy. Single points in PySCF, in a triple-zeta basis with diffuse functions (quadruple zeta for CCSD(T)), on ωB97X-D3(BJ) structures, with a shared spin–orbit shift and, unless the value is vertical, zero-point energy. A member may never have been made. Each ion has the lowest form that any start reached. Other isomers weren't searched for, and may lie lower. The check that follows covers only the members that are marked as within it. On 16 measured thresholds of dissociative ionisation (of halomethanes, three hydrides and three carbonyls), ωB97M-V is off by a mean of 0.25 eV (2.1%), which passes the limit of 3% that was set beforehand, as do its trends."], "members": [{"member": "e⁻ + MoH2 → MoH⁺ + H + 2 e⁻", "ωB97M-V": 9.92, "PBE0-D3(BJ)": 10.02, "r²SCAN-D4": 10.29, "B2GP-PLYP-D3(BJ)": 9.9, "CCSD(T)": 10.03}, {"member": "e⁻ + MoCpH2 → MoCpH⁺ + H + 2 e⁻", "ωB97M-V": 9.14, "PBE0-D3(BJ)": 8.98, "r²SCAN-D4": 9.08, "B2GP-PLYP-D3(BJ)": 8.99, "CCSD(T)": 9.15}, {"member": "e⁻ + MoCp2H2 → MoCp2H⁺ + H + 2 e⁻", "ωB97M-V": 8.79, "PBE0-D3(BJ)": 8.69, "r²SCAN-D4": 8.78, "B2GP-PLYP-D3(BJ)": 8.97}], "agreement": {"margin": 0.05, "all methods": {"on_each_member's_sign": {"agree": 3, "disagree": 0}, "on_each_pair's_order": {"agree": 2, "disagree": 0, "too_close_to_tell": 1}}, "PBE0-D3(BJ) against ωB97M-V": {"on_each_member's_sign": {"agree": 3, "disagree": 0}, "on_each_pair's_order": {"agree": 3, "disagree": 0}, "mean_difference": -0.0533, "mean_absolute_difference_as_percent_of_the_mean_size": 1.3, "mean_absolute_difference_in_changes_between_members_as_percent_of_their_mean_size": 23.0}, "r²SCAN-D4 against ωB97M-V": {"on_each_member's_sign": {"agree": 3, "disagree": 0}, "on_each_pair's_order": {"agree": 3, "disagree": 0}, "mean_difference": 0.1, "mean_absolute_difference_as_percent_of_the_mean_size": 1.6, "mean_absolute_difference_in_changes_between_members_as_percent_of_their_mean_size": 38.1}, "B2GP-PLYP-D3(BJ) against ωB97M-V": {"on_each_member's_sign": {"agree": 3, "disagree": 0}, "on_each_pair's_order": {"agree": 2, "disagree": 0, "too_close_to_tell": 1}, "mean_difference": 0.00333, "mean_absolute_difference_as_percent_of_the_mean_size": 1.3, "mean_absolute_difference_in_changes_between_members_as_percent_of_their_mean_size": 29.2}, "CCSD(T) against ωB97M-V": {"on_each_member's_sign": {"agree": 2, "disagree": 0}, "on_each_pair's_order": {"agree": 1, "disagree": 0}, "mean_difference": 0.06, "mean_absolute_difference_as_percent_of_the_mean_size": 0.6, "mean_absolute_difference_in_changes_between_members_as_percent_of_their_mean_size": 12.8}}}, {"quantity": "the threshold at 0 K of dissociative attachment, with the electron on what remains, in eV", "methods_and_checks": ["A threshold is the least energy that an electron has to bring for the parts at rest, with no barrier or resonance calculated, and a negative one means that the step gives out energy. Single points in PySCF, in a triple-zeta basis with diffuse functions (quadruple zeta for CCSD(T)), on ωB97X-D3(BJ) structures, with a shared spin–orbit shift and, unless the value is vertical, zero-point energy. A member may never have been made. Each ion has the lowest form that any start reached. Other isomers weren't searched for, and may lie lower. Thresholds of attachment aren't checked against measurements."], "members": [{"member": "e⁻ + MoH2 → MoH⁻ + H", "note": "The methods disagree on the spin of MoH⁻: the septet is lower in PBE0-D3(BJ) and r²SCAN-D4, by up to 0.05 eV. The relaxed MoH⁻ is taken as the quintet in every method. In the reference determinant of CCSD(T), MoH⁻ is a mixture of spins (⟨S²⟩ is 6.57, against 6.00 for a pure quintet), which makes CCSD(T) and B2GP-PLYP-D3(BJ) less sure.", "ωB97M-V": 1.91, "PBE0-D3(BJ)": 1.95, "r²SCAN-D4": 2.01, "B2GP-PLYP-D3(BJ)": 1.93, "CCSD(T)": 1.81}, {"member": "e⁻ + MoCpH2 → MoCpH⁻ + H", "ωB97M-V": 1.97, "PBE0-D3(BJ)": 1.84, "r²SCAN-D4": 1.82, "B2GP-PLYP-D3(BJ)": 1.92, "CCSD(T)": 1.85}, {"member": "e⁻ + MoCp2H2 → MoCp2H⁻ + H", "ωB97M-V": 2.19, "PBE0-D3(BJ)": 2.14, "r²SCAN-D4": 2.16, "B2GP-PLYP-D3(BJ)": 2.07}], "agreement": {"margin": 0.05, "all methods": {"on_each_member's_sign": {"agree": 3, "disagree": 0}, "on_each_pair's_order": {"agree": 2, "disagree": 1}}, "PBE0-D3(BJ) against ωB97M-V": {"on_each_member's_sign": {"agree": 3, "disagree": 0}, "on_each_pair's_order": {"agree": 2, "disagree": 1}, "mean_difference": -0.0467, "mean_absolute_difference_as_percent_of_the_mean_size": 3.6, "mean_absolute_difference_in_changes_between_members_as_percent_of_their_mean_size": 60.7}, "r²SCAN-D4 against ωB97M-V": {"on_each_member's_sign": {"agree": 3, "disagree": 0}, "on_each_pair's_order": {"agree": 2, "disagree": 1}, "mean_difference": -0.0267, "mean_absolute_difference_as_percent_of_the_mean_size": 4.6, "mean_absolute_difference_in_changes_between_members_as_percent_of_their_mean_size": 89.3}, "B2GP-PLYP-D3(BJ) against ωB97M-V": {"on_each_member's_sign": {"agree": 3, "disagree": 0}, "on_each_pair's_order": {"agree": 2, "disagree": 0, "too_close_to_tell": 1}, "mean_difference": -0.05, "mean_absolute_difference_as_percent_of_the_mean_size": 3.1, "mean_absolute_difference_in_changes_between_members_as_percent_of_their_mean_size": 50.0}, "CCSD(T) against ωB97M-V": {"on_each_member's_sign": {"agree": 2, "disagree": 0}, "on_each_pair's_order": {"agree": 0, "disagree": 0, "too_close_to_tell": 1}, "mean_difference": -0.11, "mean_absolute_difference_as_percent_of_the_mean_size": 5.7, "mean_absolute_difference_in_changes_between_members_as_percent_of_their_mean_size": 33.3}}}]}